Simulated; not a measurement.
{"title": "The residual resistivity of TaSi2 (C40) with a long-range order of 0.76", "composition, at.%": {"Ta": 33.3, "Si": 66.7}, "the perfect crystal": "TaSi2 (C40), P6_222 (180)", "series": ["The residual resistivity of TaSi2 (C40) as it loses its order", "The residual resistivity of silicides with a long-range order of about 0.75"], "method": "The Kubo–Greenwood formula, summed by our own script on the levels and velocities of plane-wave PAW DFT in VASP 6.6.1, in r²SCAN, PBEsol and LDA, all on structures that PBEsol relaxed at 400 eV on 2×2×2 k-points. Each method has one self-consistent run on each cell, on 8 other inequivalent k-points, at 400 eV, with a Gaussian smearing of 0.1 eV and the PBE PAW datasets Si and Ta. The runs have no spin, and no moments were tried. A periodic cell conducts perfectly by itself, so each one's conductivity, as a mean over directions, was summed with an added scattering rate η of 0.1 to 0.5 eV (a Lorentzian's half width), and fitted to 1/(ρ + aη) + cη. The result is the cells' mean ρ, and the extrapolation is our own. The atoms are at rest, so it leaves out phonons, as well as grain boundaries, surfaces, spin–orbit coupling and localisation beyond the cell.", "structures found by": "Three supercells of different shapes each had 63 Ta and 126 Si sites. In each, 10 random atoms of each element swapped places. The long-range order is 1 less the shares of each element's sites that hold the other, so that 0 is random. Each cell was shaken and relaxed on the learned potential PET-MAD, and PBEsol then relaxed its atoms and its cell. The disorder is frozen in, and wasn't annealed. We didn't calculate whether the crystal would hold so much, or would hold it in this form, so a real film may instead have other defects, clusters or a second phase.", "our tests": "We compared about 680 of our results with about 3 defects for each 100 sites, in PBEsol, with the dilute limit by another method and program, which they needn't match exactly. In hosts with ample carriers, about 530 defects with no spin gave a median of 0.99 times that limit, with four fifths between 0.78 and 1.22 times, and all between 0.3 and 2.5. Another 70 weak scatterers, whose limit is under 5 µΩ·cm, gave 0.8 to 2.3 times, and 34 that were run with spin 0.2 to 1.9. In semimetals and other hosts with few carriers, 46 gave 0.1 to 3.3 times. That leaves out the cases that we call unresolved and ten whose guests lay in another place, and no larger amount was compared. The functionals share these errors, so their spread is no bound on them.", "lab check": "This method narrowly passed its lab check on crystals. r²SCAN (or PBEsol, for three with moments) was off by a factor of 1.32 on average, where our limit for passing is 1.35, against the measured residual resistivities of 21 crystals with 2 to 26% of vacancies or solutes. It gave 0.6 to 1.3 times the measured value, but 3.5 times for one nitride whose perfect crystal is unstable. It put in the right order all ten pairs that differ only in amount, and whose measured values differ by over 20%. None had interstitials or exchanged atoms, and none was of NiAl, TiN, Ru, Mo, Rh or Ir.", "results": {"r²SCAN": {"the residual resistivity, in µΩ·cm": 187, "the same from each cell alone, µΩ·cm": [181, 202, 177], "the same from η of 0.2 to 0.6 eV, µΩ·cm": 187, "the same for the perfect crystal, which should give zero, µΩ·cm": 5.6, "states at the Fermi level, per eV and atom": 0.32, "the perfect crystal's states there": 0.34, "energy over the perfect crystal, eV per atom": 0.251}, "PBEsol": {"the residual resistivity, in µΩ·cm": 179, "the same from each cell alone, µΩ·cm": [176, 192, 170], "the same from η of 0.2 to 0.6 eV, µΩ·cm": 180, "the same for the perfect crystal, which should give zero, µΩ·cm": 6.5, "states at the Fermi level, per eV and atom": 0.35, "the perfect crystal's states there": 0.38, "energy over the perfect crystal, eV per atom": 0.238}, "LDA": {"the residual resistivity, in µΩ·cm": 179, "the same from each cell alone, µΩ·cm": [175, 192, 170], "the same from η of 0.2 to 0.6 eV, µΩ·cm": 180, "the same for the perfect crystal, which should give zero, µΩ·cm": 6.4, "states at the Fermi level, per eV and atom": 0.35, "the perfect crystal's states there": 0.37, "energy over the perfect crystal, eV per atom": 0.24}}, "the methods' range, as % of their mean": 4, "each element's rough share of the states at the Fermi level within the atoms' spheres, in r²SCAN, %": {"Ta": 79, "Si": 21}, "the relaxed cells, in PBEsol": {"density, g/cm³": 8.94, "the perfect crystal's density, g/cm³": 9.16, "swelling over the perfect crystal with as many sites, % by volume (unsure by 0.5 points or more)": 2.5, "the largest principal strain of any cell against the perfect crystal, at equal volumes, % (unsure by up to 2 points)": 1.0, "rms move of the atoms from their sites, Å": 0.23, "shortest and typical distance from an atom of the first element to the nearest of the second, Å": {"Ta–Ta": [2.66, 2.96], "Ta–Si": [2.5, 2.59], "Si–Si": [2.36, 2.53]}}, "the first cell": {"vectors, Å": [[-11.982, 4.176, -0.012], [2.369, 4.135, -13.339], [-7.145, -12.379, -6.668]], "atoms, Å": [["Si", -9.46, -1.29, -16.62], ["Si", -13.06, -0.59, -14.45], ["Si", -13.05, -4.76, -5.51], ["Si", -11.93, -2.74, -16.69], ["Si", -8.37, -3.49, -14.39], ["Si", -13.12, -7.46, -5.52], ["Si", -7.14, -5.46, -9.99], ["Si", -10.79, -4.72, -7.77], ["Si", -8.31, -4.83, -12.19], ["Si", -9.57, -6.94, -9.94], ["Si", -5.96, -7.57, -7.76], ["Si", -8.51, -7.65, -12.17], ["Si", -5.53, -2.32, -14.37], ["Si", -4.81, -1.24, -16.65], ["Si", -8.3, -4.72, -5.58], ["Si", -7.16, -2.59, -16.54], ["Si", -3.3, -3.56, -14.47], ["Si", -8.4, -7.52, -5.51], ["Si", -9.59, -1.37, -9.87], ["Si", -8.31, -3.43, -7.74], ["Si", -10.78, -3.41, -12.24], ["Si", -8.18, 1.74, -14.71], ["Si", -9.56, -1.29, -3.4], ["Si", -10.72, 3.64, -14.43], ["Si", -10.76, -0.58, -5.52], ["Si", -11.94, -2.9, -3.31], ["Si", -5.74, 0.57, -14.57], ["Si", -10.8, -3.45, -5.56], ["Si", -15.61, -2.53, -7.95], ["Si", -14.41, -1.38, -10.22], ["Si", -5.98, -4.74, -7.73], ["Si", -3.52, -4.75, -12.23], ["Si", -4.78, -6.9, -10.03], ["Si", -12.99, -3.43, -7.67], ["Si", -15.58, -3.48, -12.19], ["Si", -14.55, -1.25, -3.46], ["Si", -3.54, -0.6, -14.42], ["Si", -2.39, -2.67, -16.65], ["Si", -10.67, 0.7, -14.43], ["Si", -15.55, -3.47, -5.5], ["Si", -4.8, -1.31, -9.99], ["Si", -8.41, -0.61, -7.79], ["Si", -6.03, -0.78, -12.22], ["Si", -7.12, -2.82, -9.89], ["Si", -3.6, -3.2, -7.79], ["Si", -6.01, -3.48, -12.15], ["Si", -4.8, -1.21, -3.27], ["Si", -6.05, 3.39, -14.52], ["Si", -5.96, -0.66, -5.52], ["Si", -7.12, -2.71, -3.37], ["Si", -1.14, 0.71, -14.4], ["Si", -5.98, -3.46, -5.52], ["Si", -7.23, 2.99, -10.21], ["Si", -10.71, 3.45, -7.74], ["Si", -9.59, 1.37, -10.04], ["Si", -6.02, 0.67, -7.84], ["Si", -8.4, 0.95, -12.28], ["Si", -11.41, 1.95, -5.62], ["Si", -7.17, 2.85, -3.32], ["Si", -10.8, 3.69, -1.1], ["Si", -8.34, 3.56, -5.61], ["Si", -9.54, 1.66, -3.54], ["Si", -6.08, 0.76, -1.03], ["Si", -8.61, 0.68, -5.6], ["Si", -11.98, 2.88, -9.98], ["Si", -3.63, -0.66, -7.77], ["Si", -1.19, -0.64, -12.19], ["Si", -2.35, -2.79, -9.98], ["Si", -10.73, 0.74, -7.77], ["Si", -13.14, 0.7, -12.26], ["Si", -12.19, -0.41, -3.49], ["Si", -11.9, 2.91, -3.35], ["Si", -3.68, -0.58, -1.06], ["Si", -1.29, -0.56, -5.56], ["Si", -2.38, -2.78, -3.28], ["Si", -11.07, 0.88, -1.76], ["Si", -13.49, 0.6, -5.63], ["Si", -3.86, 1.99, -8.09], ["Si", -2.4, 2.81, -9.95], ["Si", -6.04, 3.55, -7.75], ["Si", -3.53, 3.42, -12.16], ["Si", -4.88, 1.28, -10.09], ["Si", -1.06, 0.64, -7.74], ["Si", -3.62, 0.64, -12.22], ["Si", -6.38, 1.93, -5.64], ["Si", -9.66, -9.55, -10.05], ["Si", -13.27, -8.91, -7.72], ["Si", -4.8, 1.51, -3.39], ["Si", -1.26, 0.72, -1.03], ["Si", -3.51, 0.68, -5.51], ["Si", -8.82, 6.24, -12.61], ["Si", -11.9, -5.5, -16.71], ["Si", -15.53, -4.74, -14.44], ["Si", -13.08, -4.77, -18.92], ["Si", -10.72, -7.51, -14.42], ["Si", -5.63, 4.65, -12.4], ["Si", -11.92, -5.39, -9.94], ["Si", -15.7, -4.96, -7.76], ["Si", -14.31, -6.82, -10.0], ["Si", -10.75, -7.51, -7.72], ["Si", -13.18, -7.47, -12.18], ["Si", -9.5, 6.93, -10.01], ["Si", -8.45, -8.91, -14.33], ["Si", 1.13, 3.56, -12.16], ["Si", 0.01, 1.35, -9.96], ["Si", -8.26, 4.89, -7.96], ["Si", -10.94, 4.8, -12.21], ["Si", -6.49, -10.05, -7.78], ["Si", -16.8, -5.45, -9.98], ["Si", -8.62, -8.8, -7.76], ["Si", -5.93, -8.9, -12.2], ["Si", -7.08, -11.02, -9.99], ["Si", -15.47, -7.6, -7.78], ["Si", -10.81, 4.79, -5.55], ["Si", -6.02, -4.84, -14.42], ["Si", -5.99, -8.96, -5.56], ["Si", -4.74, -6.92, -16.62], ["Si", -13.05, -3.42, -14.51], ["Si", -15.5, -3.21, -18.91], ["Si", -10.34, -5.79, -18.79], ["Si", -7.16, -5.41, -16.62], ["Si", -10.82, -4.77, -14.4], ["Si", -8.16, -4.63, -18.85], ["Si", -9.6, -6.92, -16.63], ["Si", -5.91, -7.62, -14.4], ["Si", -1.25, 4.8, -12.17], ["Ta", -15.43, -6.19, -5.58], ["Ta", -10.69, -2.04, -14.52], ["Ta", -9.54, -4.14, -16.7], ["Ta", -10.73, -6.18, -12.15], ["Ta", -8.31, -6.16, -7.75], ["Ta", -7.17, -8.26, -9.93], ["Ta", -10.71, -6.13, -5.54], ["Ta", -4.82, -4.01, -16.6], ["Ta", -7.86, -0.92, -14.32], ["Ta", -13.16, -2.0, -12.35], ["Ta", -10.73, -1.98, -7.65], ["Ta", -9.49, -4.16, -9.97], ["Ta", -13.62, -0.74, -7.94], ["Ta", -10.57, -0.61, -12.16], ["Ta", -11.97, -2.65, -10.02], ["Ta", -13.09, -2.05, -5.43], ["Ta", -9.49, -4.01, -3.43], ["Ta", -5.95, -6.2, -12.2], ["Ta", -14.4, -4.05, -9.83], ["Ta", -6.08, -6.22, -5.5], ["Ta", -13.12, 2.18, -14.45], ["Ta", -11.89, 0.06, -16.63], ["Ta", -3.69, -5.02, -5.95], ["Ta", -8.34, -2.16, -12.03], ["Ta", -5.99, -2.0, -7.74], ["Ta", -4.74, -4.14, -9.99], ["Ta", -8.36, -1.99, -5.58], ["Ta", -3.62, 2.09, -14.42], ["Ta", -4.77, -4.06, -3.28], ["Ta", -10.83, 2.19, -12.24], ["Ta", -8.32, 2.1, -7.82], ["Ta", -7.21, 0.01, -10.02], ["Ta", -8.19, 3.64, -12.91], ["Ta", -8.54, 2.04, -1.13], ["Ta", -7.22, 0.11, -3.36], ["Ta", -3.61, -2.08, -12.24], ["Ta", -13.12, 2.14, -7.73], ["Ta", -11.99, 0.09, -9.95], ["Ta", -3.62, -1.98, -5.46], ["Ta", 1.13, 2.22, -14.37], ["Ta", -5.96, 1.94, -12.27], ["Ta", -2.42, 0.04, -9.94], ["Ta", -10.85, -10.25, -7.69], ["Ta", -2.36, 0.01, -3.25], ["Ta", -4.03, 3.13, -5.79], ["Ta", -13.15, -6.16, -14.56], ["Ta", -4.77, 4.11, -9.98], ["Ta", -7.2, 5.67, -10.7], ["Ta", -15.59, -6.19, -12.25], ["Ta", -13.14, -6.16, -7.75], ["Ta", -11.96, -8.18, -9.88], ["Ta", -13.18, -4.8, -12.21], ["Ta", -1.22, 2.11, -12.18], ["Ta", -10.76, 6.22, -7.76], ["Ta", -9.61, 4.18, -10.04], ["Ta", -1.15, 2.05, -5.49], ["Ta", -9.54, 4.24, -3.34], ["Ta", -6.0, -6.14, -18.85], ["Ta", -3.61, -6.19, -14.34], ["Ta", -14.33, -4.01, -16.67], ["Ta", -14.38, -1.26, -16.66], ["Ta", -8.34, -6.18, -14.42], ["Ta", -7.16, -8.27, -16.59]]}, "run_times": ["relaxations with the learned potential PET-MAD, and not DFT, 4 runs (189 atoms): 24 to 57 s each on 4 vCPUs (AMD EPYC).", "PBEsol relaxation, in VASP, 5 runs (189 atoms): 572 to 2,479 s each on 32 vCPUs (AMD EPYC).", "r²SCAN single point with optical matrix elements, in VASP, 6 runs (189 atoms): 1,125 to 1,599 s each on 32 vCPUs (AMD EPYC, Intel Xeon).", "PBEsol single point with optical matrix elements, in VASP, 6 runs (189 atoms): 645 to 1,079 s each on 32 vCPUs (AMD EPYC).", "LDA single point with optical matrix elements, in VASP, 6 runs (189 atoms): 463 to 1,796 s each on 32 vCPUs (AMD EPYC)."]}